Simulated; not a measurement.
{"subject": "Segregation of Ti in place of Al to the (112)[1-10] symmetric tilt boundary of CuAl2 (θ phase)", "series": ["Guests in place of Al at the (112)[1-10] symmetric tilt boundary of CuAl2 (θ phase), in which the guest changes", "Ti in place of Al at the grain boundaries of CuAl2 (θ phase), in which the boundary changes"], "method": "Plane-wave PAW r²SCAN, at a cutoff of 450 eV, with no spin–orbit coupling, zero-point energy or entropy. The periodic cell has 138 sites and one guest for every 0.83 nm² of the boundary, 9.8 Å from its images. Its size is fixed, and its second boundary, whose atoms are held, is 12.1 Å away. The learned potential PET-MAD proposed forms at the boundary from 124 starts. r²SCAN relaxed 8 of those forms, mostly the likeliest to be lowest. The perfect crystal, in a cell of 96 sites, was searched likewise. Throughout, the perfect crystal included, the guest replaces one Al atom. It may prefer another sort of site, which isn't compared here. A guest beside a vacancy wasn't tried, and a large one may lie lower there. Relaxations ran to 0.015 eV/Å, looser than the program's default, on 6 k-points with a Gaussian smearing of 0.25 eV. Each energy is a single point on 31 k-points, at a smearing of 0.15 eV, with a search for lower electronic states, extrapolated to no smearing. In those the program solves a few k-points and interpolates to the rest, which isn't its default, and the search's trials take a coarser mesh. The other cells' meshes are about as dense. The other methods are such single points on r²SCAN's lowest structures, scaled to their own volume of CuAl2: PBEsol (360 eV, lengths × 1.0011) and RPBE (360 eV, lengths × 1.0199). Neighbours are an element's atoms up to 1.25 times as far as its nearest. A Bader charge is left out where the program warned that the basins are ill-defined. A segregation energy is a form's energy less that of the guest's lowest form in the perfect crystal, so a negative one means that the boundary binds it. Whether the guest would dissolve or precipitate isn't tested.", "known_errors": "In our tests on 6 cases in conducting compounds, twice the area moved the lowest segregation energy by 0.03 eV on average (3% of the mean size, and at most 0.05 eV), and the change in the work of separation by 0.02 eV on average (2% of the mean size, and at most 0.03 eV). Harder searches on other potentials found a form over 0.05 eV lower, in the bulk or at the boundary, in 1 of 20 random cases, and on the faces in 1 of 20. The wider cells were of NiAl, RuAl and TiN, the searches were in those, ZrN and TaN, and neither had a silicide or an antisite.", "lab_check": "Too few measurements could be compared to pass or fail our segregation energies in conducting compounds. Against the only one, a loosely measured free energy in NiAl, r²SCAN bound the guest too strongly, by 438% of the measured size.", "clean_boundary": {"method": "r²SCAN", "crystal": "θ phase", "disorientation_deg": 59.03, "energy_J_m2": 0.232, "excess_volume_A": 0.06, "work_of_separation_J_m2": 2.27, "roomiest_hole_radius_A": 2.33, "roomiest_hole_radius_in_the_bulk_A": 1.85, "repeat_in_coincidence_cells": 2, "found_by": "A search of 14,672 trials on interatomic potentials, ranked by the learned PET-MAD, varied the grains' slide, the boundary's number of atoms and its repeat, at the crystal's composition. r²SCAN relaxed the lowest candidates, and this is the lowest of those that ended soundly, or the simplest that ties with it."}, "in_the_perfect_crystal": [{"form": "in place of Al", "r²SCAN": {"site_without_the_guest": {"neighbours": "4 Cu at a mean 2.56 Å and 11 Al at a mean 3.04 Å", "Voronoi_volume_A3": 15.6}, "guest_to_neighbours_A": {"Cu": [2.66, 2.66, 2.67, 2.67], "Al": [2.69, 2.89, 2.89, 2.96, 2.96, 2.97, 2.97, 3.11, 3.11, 3.29, 3.29]}, "guest_Voronoi_volume_A3": 15.9, "largest_move_of_the_host_A": 0.15, "guest_Bader_charge_e": 1.14, "guest_Hirshfeld_moment_muB": 0.0}, "PBEsol": {"guest_Hirshfeld_moment_muB": 0.0}, "RPBE": {"guest_Hirshfeld_moment_muB": 0.0}}], "at_the_boundary": [{"form": "in place of Al, 0.9 Å from the plane", "such_places_per_nm2": 1.21, "r²SCAN": {"site_without_the_guest": {"neighbours": "5 Cu at a mean 2.78 Å and 11 Al at a mean 3.05 Å", "Voronoi_volume_A3": 16.0}, "guest_to_neighbours_A": {"Cu": [2.69, 2.73, 2.86, 2.89, 3.05], "Al": [2.72, 2.77, 2.81, 2.82, 2.92, 2.92, 2.97, 3.16, 3.19, 3.25, 3.3]}, "guest_Voronoi_volume_A3": 15.9, "largest_move_of_the_host_A": 0.28, "guest_Hirshfeld_moment_muB": 0.0, "segregation_energy_eV": -0.44}, "PBEsol": {"guest_Hirshfeld_moment_muB": 0.0}, "RPBE": {"guest_Hirshfeld_moment_muB": 0.0}}, {"form": "in place of Al, 1.1 Å from the plane", "such_places_per_nm2": 1.21, "r²SCAN": {"site_without_the_guest": {"neighbours": "3 Cu at a mean 2.55 Å and 10 Al at a mean 2.98 Å", "Voronoi_volume_A3": 15.9}, "guest_to_neighbours_A": {"Cu": [2.58, 2.76, 2.81, 2.93, 3.2], "Al": [2.71, 2.81, 2.82, 2.86, 2.88, 2.92, 3.01, 3.1, 3.11, 3.22, 3.36]}, "guest_Voronoi_volume_A3": 15.9, "largest_move_of_the_host_A": 0.23, "guest_Hirshfeld_moment_muB": 0.0, "segregation_energy_eV": -0.32}}, {"form": "in place of Al, 2.8 Å from the plane", "such_places_per_nm2": 1.21, "r²SCAN": {"site_without_the_guest": {"neighbours": "4 Cu at a mean 2.59 Å and 10 Al at a mean 3.00 Å", "Voronoi_volume_A3": 15.8}, "guest_off_that_site_A": 0.46, "guest_to_neighbours_A": {"Cu": [2.69, 2.76, 2.81, 2.92], "Al": [2.7, 2.79, 2.8, 2.88, 2.9, 2.93, 2.97, 3.02, 3.19]}, "guest_Voronoi_volume_A3": 16.5, "largest_move_of_the_host_A": 0.34, "guest_Hirshfeld_moment_muB": 0.0, "segregation_energy_eV": -0.27}}, {"form": "in place of Al, 2.4 Å from the plane", "such_places_per_nm2": 1.21, "r²SCAN": {"site_without_the_guest": {"neighbours": "5 Cu at a mean 2.64 Å and 10 Al at a mean 3.01 Å", "Voronoi_volume_A3": 15.4}, "guest_to_neighbours_A": {"Cu": [2.62, 2.65, 2.71, 2.78, 2.91], "Al": [2.8, 2.81, 2.82, 2.88, 2.94, 2.94, 2.96, 3.04, 3.17, 3.2]}, "guest_Voronoi_volume_A3": 15.5, "largest_move_of_the_host_A": 0.15, "guest_Hirshfeld_moment_muB": 0.0, "segregation_energy_eV": -0.21}}, {"form": "in place of Al, 2.4 Å from the plane", "such_places_per_nm2": 1.21, "r²SCAN": {"site_without_the_guest": {"neighbours": "5 Cu at a mean 2.61 Å and 10 Al at a mean 3.01 Å", "Voronoi_volume_A3": 15.1}, "guest_to_neighbours_A": {"Cu": [2.59, 2.65, 2.69, 2.77, 2.83], "Al": [2.75, 2.79, 2.83, 2.86, 2.97, 3.02, 3.04, 3.07, 3.08, 3.09]}, "guest_Voronoi_volume_A3": 15.2, "largest_move_of_the_host_A": 0.19, "guest_Hirshfeld_moment_muB": 0.0, "segregation_energy_eV": -0.19}}, {"form": "in place of Al, 3.1 Å from the plane", "such_places_per_nm2": 1.21, "r²SCAN": {"site_without_the_guest": {"neighbours": "4 Cu at a mean 2.57 Å and 11 Al at a mean 3.03 Å", "Voronoi_volume_A3": 15.6}, "guest_to_neighbours_A": {"Cu": [2.66, 2.67, 2.67, 2.7], "Al": [2.71, 2.84, 2.88, 2.91, 2.93, 2.97, 3.0, 3.12, 3.12, 3.14, 3.2]}, "guest_Voronoi_volume_A3": 15.7, "largest_move_of_the_host_A": 0.12, "guest_Hirshfeld_moment_muB": 0.0, "segregation_energy_eV": -0.15}}, {"form": "in place of Al, 1.0 Å from the plane (the roomiest site)", "such_places_per_nm2": 1.21, "r²SCAN": {"site_without_the_guest": {"neighbours": "3 Cu at a mean 2.65 Å and 9 Al at a mean 3.03 Å", "Voronoi_volume_A3": 17.6}, "guest_to_neighbours_A": {"Cu": [2.54, 2.79, 2.91], "Al": [2.7, 2.87, 2.91, 2.94, 2.94, 3.02, 3.02, 3.11, 3.19, 3.23, 3.32]}, "guest_Voronoi_volume_A3": 17.4, "largest_move_of_the_host_A": 0.29, "guest_Hirshfeld_moment_muB": 0.0, "segregation_energy_eV": -0.03}}, {"form": "in place of Al, 0.7 Å from the plane (the tightest site)", "such_places_per_nm2": 1.21, "r²SCAN": {"site_without_the_guest": {"neighbours": "6 Cu at a mean 2.57 Å and 6 Al at a mean 2.82 Å", "Voronoi_volume_A3": 13.7}, "guest_to_neighbours_A": {"Cu": [2.56, 2.57, 2.66, 2.68, 2.72, 2.95], "Al": [2.73, 2.77, 2.79, 2.81, 2.89, 3.1, 3.24]}, "guest_Voronoi_volume_A3": 15.0, "largest_move_of_the_host_A": 0.41, "guest_Hirshfeld_moment_muB": 0.0, "segregation_energy_eV": 0.31}}], "lowest_form": {"segregation_energy_eV": {"r²SCAN": -0.44, "PBEsol": -0.46, "RPBE": -0.43}, "agreement": "The methods agree on the sign. In r²SCAN, PBEsol and RPBE the boundary binds the guest. They span 0.03 eV, or 7% of the largest."}, "cohesion": {"method": "The cell is parted at the weakest cut that was found for the clean boundary (others may be as weak) by 13 Å of vacuum, with a dipole correction, and relaxed. The change in the work of separation is the guest's energy on the faces less that in its lowest form at the boundary (Rice and Wang's measure), so a positive one strengthens it and a negative one embrittles it. This is ideal brittle parting, with no plasticity, and it matters only as far as the guest gathers there. r²SCAN relaxed 4 of the potential's forms on the faces.", "lab_check": "Too few measurements could be compared to pass or fail our changes to cohesion in conducting compounds. r²SCAN had the right sign for 0 of 2 guests that mechanical tests find to strengthen NiAl's boundaries, or for 2 of 2 with the guest left where the cut finds it. No other compound was checked.", "doubts": ["Some of these results are doubtful; see the notes after them."], "with_the_guest_in_its_lowest_form_on_or_just_under_either_face": {"form": "in place of Al, 2.5 Å beneath the outermost plane of a face that ends in Al", "r²SCAN": {"site_without_the_guest": {"neighbours": "4 Cu at a mean 2.61 Å and 10 Al at a mean 3.02 Å", "Voronoi_volume_A3": 16.5}, "guest_to_neighbours_A": {"Cu": [2.62, 2.67, 2.73, 2.84], "Al": [2.67, 2.72, 2.78, 2.84, 2.99, 3.0, 3.04, 3.08, 3.09, 3.16]}, "guest_Voronoi_volume_A3": 16.1, "largest_move_of_the_host_A": 0.33, "guest_Hirshfeld_moment_muB": 0.0, "change_in_work_function_eV": 0.0, "segregation_energy_eV": -0.14}, "PBEsol": {"guest_Hirshfeld_moment_muB": 0.0}, "RPBE": {"guest_Hirshfeld_moment_muB": 0.0}, "change_in_work_of_separation_eV_per_guest": {"r²SCAN": 0.3, "PBEsol": 0.27, "RPBE": 0.28}, "at_this_coverage": {"r²SCAN": {"J_m2": 0.06, "percent_of_the_clean_work": 2.6}}, "agreement": "The methods agree on the sign. In r²SCAN, PBEsol and RPBE it raises the work of separation of the boundary. They span 0.03 eV, or 10% of the largest."}, "with_the_guest_left_where_that_cut_finds_it": {"form": "in place of Al, 1.1 Å beneath the outermost plane of a face that ends in Al, though open to the vacuum", "r²SCAN": {"site_without_the_guest": {"neighbours": "2 Cu at a mean 2.51 Å and 6 Al at a mean 2.77 Å"}, "guest_off_that_site_A": 0.44, "guest_to_neighbours_A": {"Cu": [2.51, 2.87], "Al": [2.63, 2.68, 2.73, 2.76, 2.85, 2.88]}, "largest_move_of_the_host_A": 0.34, "guest_Hirshfeld_moment_muB": 0.94, "change_in_work_function_eV": -0.06, "segregation_energy_eV": 1.25}, "PBEsol": {"guest_Hirshfeld_moment_muB": 0.0}, "RPBE": {"guest_Hirshfeld_moment_muB": 0.0}, "change_in_work_of_separation_eV_per_guest": {"r²SCAN": 1.69, "PBEsol": 1.62, "RPBE": 1.45}, "at_this_coverage": {"r²SCAN": {"J_m2": 0.33, "percent_of_the_clean_work": 14.4}}, "agreement": "The methods agree on the sign. In r²SCAN, PBEsol and RPBE it raises the work of this parting, which isn't the easiest. They span 0.24 eV, or 14% of the largest."}, "notes_on_the_results": {"doubts": ["So its faces are metastable, and the value of a guest that disturbs them is unsure by up to about 0.7 eV."]}}, "structure": {"about": "The lowest form at the boundary, relaxed in r²SCAN, in Å, from the guest outwards. The boundary is normal to z.", "cell": [[8.487, 4.875, 0.0], [0.0, 9.75, 0.0], [0.0, 0.0, 24.134]], "atoms": "Ti 0.00 0.00 0.00; Cu 2.29 1.19 0.76; Al -2.23 0.47 -1.48; Cu -2.27 1.25 0.85; Al 0.88 -2.43 -0.98; Al -0.03 2.31 1.60; Al -0.09 -2.34 1.57; Cu -1.65 -2.10 -1.03; Cu -0.04 1.15 -2.65; Al 2.48 -1.27 0.87; Al 2.05 -0.17 -2.08; Al 1.29 2.47 -1.01; Cu -1.11 2.74 -0.74; Al -2.78 -1.14 0.97; Al 1.31 -0.01 2.90; Al -1.36 0.01 2.95; Al -0.63 -1.23 -2.99; Cu 4.11 -0.30 -0.61; Cu 2.12 2.37 2.94; Cu -2.18 -3.69 0.85; Cu 2.07 -2.53 2.95; Cu -2.19 2.39 3.03; Cu -2.17 -2.49 3.00; Cu -0.05 -3.81 -2.77; Al -0.74 3.55 -3.03; Al -3.45 -1.46 -2.91; Al -0.02 4.78 0.36; Al 2.15 2.39 -3.57; Al 2.94 3.72 0.99; Al 2.12 -2.57 -3.51; Al -2.11 0.97 -4.25; Al -0.04 2.32 4.39; Al -4.17 -2.74 -0.58; Al 0.83 -0.14 -4.97; Al -0.05 -2.58 4.38; Cu 4.21 0.98 -2.76; Al -2.09 -4.57 -1.45; Cu 0.02 2.22 -4.93; Cu 2.06 -1.32 5.02; Cu 0.02 -2.63 -4.93; Al 2.14 4.90 -1.77; Cu -2.16 -1.29 5.08; Al 4.18 -1.23 3.65; Al -0.05 -0.04 5.69; Al 1.30 4.81 2.95; Al 2.83 1.11 5.04; Al -1.39 -4.90 3.02; Al -2.95 1.14 5.08; Al 3.49 -0.22 -4.89; Al -2.10 -1.39 -5.58; Al -4.24 -3.77 2.30; Al -2.11 -3.93 -4.27; Cu 2.07 6.00 0.75; Cu 2.08 3.55 5.04; Cu -2.18 3.57 5.10; Al 4.21 3.67 3.66; Al -2.84 -6.10 1.03; Al 0.82 4.72 -4.94; Al -2.10 3.48 -5.60; Al -2.94 -3.73 5.08; Cu -4.22 -2.69 -4.90; Al 2.14 2.16 -6.36; Al -0.75 1.01 -7.01; Cu 0.02 -1.44 -7.02; Al 2.13 -2.71 -6.34; Cu 2.05 -0.13 7.12; Al -0.05 4.83 5.69; Cu -2.17 -0.11 7.18; Al 1.27 2.25 7.10; Al 3.48 4.66 -4.89; Al -1.40 2.31 7.17; Al 4.17 6.01 2.26; Al 1.25 -2.63 7.09; Cu 4.23 5.81 -2.75; Al -1.41 -2.56 7.18; Cu 0.02 3.44 -7.03; Al 4.18 -1.40 6.48; Al -3.63 -6.36 -2.78; Al -3.46 0.97 -6.97; Al 4.09 6.79 -0.51; Al 2.15 -0.19 -7.66; Al -0.73 -3.88 -7.02; Cu -4.23 -1.47 -6.99; Al 2.84 5.99 5.04; Al 4.19 3.48 6.47; Al -0.04 -0.22 8.51; Al -3.45 -3.91 -6.99; Cu 2.06 4.74 7.12; Al -2.10 -1.54 -8.42; Al 4.18 1.14 7.80; Cu -2.18 -4.97 7.16; Cu 0.04 -0.22 -9.08; Al 2.13 4.69 -7.66; Al -2.10 3.33 -8.42; Al 0.81 2.18 -9.11; Al 0.80 -2.73 -9.10; Al 2.77 -1.51 9.02; Cu 4.24 7.08 -4.88; Cu -2.17 1.13 9.30; Al -0.05 4.55 8.49; Cu 2.12 0.99 9.35; Al -2.84 -1.30 9.28; Al 3.48 2.13 -9.06; Cu -4.23 -0.25 -9.05; Al 2.81 3.40 9.03; Al 3.46 -2.74 -9.06; Al -2.10 0.98 -9.81; Cu 0.01 4.64 -9.14; Cu -2.16 -3.78 9.30; Al 0.00 -2.66 9.93; Cu -4.22 -6.36 -6.98; Al -0.09 2.10 10.20; Al 4.18 6.00 7.80; Al 2.17 -0.38 -10.49; Al -2.12 -3.86 -9.79; Al 1.02 -0.41 11.05; Al -0.62 -1.49 -11.04; Cu -4.22 -5.15 -9.07; Cu 2.12 5.83 9.40; Cu 0.00 0.95 -11.32; Al -2.90 -6.21 9.19; Al -4.21 1.66 10.57; Al 4.19 1.71 10.57; Al -0.76 3.29 -11.09; Al 2.13 4.60 -10.48; Al -3.60 -1.52 -11.06; Al -2.07 0.21 11.55; Cu 3.53 -0.74 11.18; Cu -2.04 -2.48 11.46; Al 0.82 4.47 11.02; Cu -0.11 -3.89 -11.34; Cu -4.21 0.92 -11.24; Al 2.09 2.17 -11.83; Cu 3.25 4.23 11.27; Al 2.06 -2.79 -12.02; Cu -4.20 -3.95 -11.24; Al -2.18 -4.93 11.48; Al -3.50 -6.49 -11.04"}, "run_times": ["relaxations with the learned potential PET-MAD, which propose the guest's sites, 3 runs (96 to 138 atoms): 72 to 518 s each on 16 vCPUs (AMD EPYC, Intel Xeon).", "r²SCAN relaxation, 15 runs (96 to 138 atoms): 84 to 2,014 s each on 8 vCPUs (AMD EPYC, Intel Xeon).", "r²SCAN single point, with a search for lower electronic states, in the DFT code (96 atoms): 375 s on 8 vCPUs (AMD EPYC).", "r²SCAN single point, with a search for lower electronic states, in the DFT code, 9 runs (96 to 138 atoms): 397 to 2,336 s each on 16 vCPUs (AMD EPYC, AMD EPYC 9755, AMD EPYC 9R45, Intel Xeon, Intel Xeon 6975P-C).", "PBEsol stresses of the perfect crystal, for its lattice, in the DFT code (6 atoms): 51 s on 16 vCPUs (AMD EPYC).", "PBEsol single point, with a search for lower electronic states, in the DFT code, 2 runs (96 atoms): 158 to 455 s each on 8 vCPUs (AMD EPYC, Intel Xeon).", "RPBE stresses of the perfect crystal, for its lattice, in the DFT code (6 atoms): 49 s on 16 vCPUs (AMD EPYC).", "RPBE single point, with a search for lower electronic states, in the DFT code, 2 runs (96 atoms): 138 to 198 s each on 8 vCPUs (AMD EPYC, Intel Xeon).", "r²SCAN single point, with a search for lower electronic states, in the DFT code, 4 runs (138 atoms): 32 to 37 s each on one H100.", "PBEsol single point, with a search for lower electronic states, in the DFT code (138 atoms): 438 s on 16 vCPUs (Intel Xeon).", "PBEsol single point, with a search for lower electronic states, in the DFT code, 3 runs (138 atoms): 16 to 24 s each on one H100.", "RPBE single point, with a search for lower electronic states, in the DFT code (138 atoms): 301 s on 16 vCPUs (Intel Xeon).", "RPBE single point, with a search for lower electronic states, in the DFT code (138 atoms): 16 s on one H200.", "r²SCAN relaxation, 4 runs (138 atoms): 264 to 1,079 s each on 16 vCPUs (AMD EPYC, Intel Xeon).", "r²SCAN single point, with a search for lower electronic states, in the DFT code (138 atoms): 51 s on one H200.", "PBEsol single point, with a search for lower electronic states, in the DFT code (138 atoms): 28 s on one H200.", "RPBE single point, with a search for lower electronic states, in the DFT code, 3 runs (138 atoms): 21 to 31 s each on one H100."]}